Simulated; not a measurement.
{"formula": "Mg6Se5S", "space_group": "C2/m", "property": "Seebeck coefficient against doping and temperature", "of": {"carriers": "electrons"}, "method": {"name": "Boltzmann equation at a constant relaxation time, on HSE06's bands with spin–orbit coupling, as our own script fitted them to its levels and r²SCAN's", "program": "Our DFT code and BoltzTraP2 26.3.1", "known_error": "In our only tests with gaps over 1 eV in r²SCAN, on three oxides and TiCoSb, whose gaps reach 2.2 eV, it fell short of all 14 measured coefficients, typically by a third."}, "notes": ["BoltzTraP2 interpolated the bands from 455 k-points that symmetry leaves distinct, and misses further points near the edges by about 1 meV.", "Each mass is that of one parabolic band with as many electrons and the same conductivity or Seebeck coefficient.", "The values without an axis are for grains of all orientations side by side. In so low a symmetry the axes are the conductivity's principal ones, which are found anew at each doping and temperature.", "While one sign of carrier conducts, the coefficient depends on how the relaxation time changes with energy, and not on its length. The second set of values has scattering in proportion to the density of states, which in doped crystals missed measurements by more, nearly always falling short, and sometimes had the wrong sign.", "The highest power factor is sought among the dopings of 10¹⁷ to 10²¹ per cm³ that give the coefficient the carriers' own sign, and leave the Fermi level within 0.5 eV of the gap.", "Doping only moves the Fermi level in the static crystal's bands, which is crude at 10²¹ per cm³. Phonon drag and polarons are left out, and whether the crystal can be so doped or so heated isn't calculated.", "The remaining notes are on the crystal's structure and ground state.", "The gap in r²SCAN is typically 20 to 30% too narrow, by our tests."], "caution": "Some of these results are doubtful; see the notes after them.", "values": {"net_doping_per_cm3": [1e+18, 1e+19, 1e+20, 1e+21], "seebeck_coefficient_microvolt_per_K": {"300 K": [-435, -242, -85, null], "600 K": [-525, -329, -148, null], "900 K": [-579, -382, -194, null]}, "seebeck_coefficient_with_scattering_by_density_of_states_microvolt_per_K": {"300 K": [-386, -197, -57, null], "600 K": [-476, -281, -108, null], "900 K": [-528, -332, -148, null]}, "seebeck_coefficient_by_axis_microvolt_per_K": {"best conducting": {"300 K": [-435, -242, -84, null], "600 K": [-525, -328, -148, null], "900 K": [-579, -382, -194, null]}, "second": {"300 K": [-435, -242, -85, null], "600 K": [-525, -328, -148, null], "900 K": [-579, -382, -194, null]}, "third": {"300 K": [-435, -242, -85, null], "600 K": [-525, -329, -148, null], "900 K": [-579, -382, -194, null]}}, "conductivity_over_relaxation_time_1e18_per_ohm_m_s": {"300 K": [0.094, 0.94, 9.1, null], "600 K": [0.092, 0.91, 8.9, null], "900 K": [0.089, 0.89, 8.7, null]}, "conductivity_over_relaxation_time_by_axis_1e18_per_ohm_m_s": {"best conducting": {"300 K": [0.095, 0.94, 9.1, null], "600 K": [0.092, 0.92, 8.9, null], "900 K": [0.089, 0.89, 8.7, null]}, "second": {"300 K": [0.095, 0.94, 9.1, null], "600 K": [0.092, 0.91, 8.9, null], "900 K": [0.089, 0.89, 8.7, null]}, "third": {"300 K": [0.094, 0.94, 9.1, null], "600 K": [0.091, 0.91, 8.9, null], "900 K": [0.089, 0.88, 8.7, null]}}, "fermi_level_above_the_conduction_band_bottom_eV": {"300 K": [-0.06, 0.0, 0.12, null], "600 K": [-0.19, -0.06, 0.1, null], "900 K": [-0.33, -0.15, 0.07, null]}, "conductivity_mass_in_electron_masses": {"300 K": [0.3, 0.3, 0.31, null], "600 K": [0.31, 0.31, 0.32, null], "900 K": [0.32, 0.32, 0.32, null]}, "seebeck_mass_in_electron_masses": {"300 K": [0.63, 0.63, 0.64, null], "600 K": [0.64, 0.64, 0.65, null], "900 K": [0.65, 0.65, 0.65, null]}, "highest_power_factor_over_relaxation_time_1e10_W_per_m_K2_s": {"300 K": 7.1, "600 K": 20, "900 K": 36}, "doping_at_that_power_factor_per_cm3": {"300 K": 4e+19, "600 K": 1e+20, "900 K": 2e+20}, "seebeck_coefficient_at_that_power_factor_microvolt_per_K": {"300 K": -131, "600 K": -133, "900 K": -132}, "gap_of_these_bands_eV": 2.64}, "structure": {"cell": {"a": 6.65, "b": 11.519, "c": 6.648, "beta": 109.47}, "sites": [["Mg", "4i", 0.2573, 0, 0.7463], ["Mg", "8j", 0.2447, 0.3375, 0.7469], ["Se", "2a", 0, 0, 0], ["Se", "4g", 0, 0.3331, 0], ["Se", "4h", 0, 0.1669, 0.5], ["S", "2d", 0, 0.5, 0.5]], "relaxed_in": "r²SCAN", "starting_structure": "a calculated one from the Alexandria database"}, "ground_state": {"method": "r²SCAN", "program": "our DFT code", "energy_above_hull_meV_per_atom": 16, "magnetic_order": "none"}, "repeats": [{"of": "Boltzmann transport at a constant relaxation time", "report": ["Where the record gives no value, any figure that this repeat has for it isn't a value either.", "VASP repeated HSE06, without spin–orbit coupling and on a coarser k-mesh, at 32 of the fit's k-points, chiefly those near the carriers' band edges. Its levels near the edges there differ from our DFT code's by up to 8 meV, and the fit was made again with those differences added. What the finer mesh and the coupling do to the bands is still our DFT code's, and is unchecked. The interpolation, the sums and what is assumed of the scattering are the same for both codes.", "The bands then have a gap of 2.64 eV.", "At the same dopings, the Seebeck coefficients in μV/K are −435, −242, −85 and none at 300 K; −525, −329, −148 and none at 600 K; −579, −382, −194 and −59 at 900 K.", "The doped conductivities over the relaxation time, in 10¹⁸/(Ω m s), are 0.094, 0.94, 9.1 and none at 300 K; 0.092, 0.91, 8.9 and none at 600 K; 0.089, 0.89, 8.7 and 76 at 900 K."], "run_times": {"this_calculation": ["Our DFT code, HSE06 single point with band energies, 6 runs (12 atoms, 8 k-points): from 14 s (bands at 5 k-points) to 19 s (bands at 6 k-points) on 16 vCPUs (AMD EPYC), summing to 1.7 min.", "BoltzTraP2, band interpolation and Boltzmann transport (12 atoms, 9 bands, 455 irreducible k-points): 5 s on 4 vCPUs (AMD EPYC).", "BoltzTraP2, band interpolation and search for valleys (12 atoms, 9 bands, 455 irreducible k-points): 3 s on 4 vCPUs (AMD EPYC)."]}}], "notes_on_the_results": {"notes": ["The bands are r²SCAN's, corrected by a fit to HSE06's own levels at 40 k-points. Near the edges the fit misses a point that is left out of it by about 3 meV, on average.", "The bands have a gap of 2.64 eV, against a gap of 2.46 eV in r²SCAN with spin–orbit coupling.", "Within 0.3 eV of their bottom, the conduction bands have minima at the zone-boundary point k = (0, 1, 0) (one valley) and at the zone-boundary point k = (0.5, 0.5, −0.5) (2 valleys). Here k is in the reciprocal axes of the conventional cell. Valleys with a barrier of under 15 meV between them count as one.", "A null Seebeck coefficient at one doping is where the Fermi level would lie over 0.5 eV beyond the gap, which wasn't calculated."]}, "run_times": {"this_property": ["Our DFT code, r²SCAN+SOC single point with band energies, 8 runs (12 atoms, 36 k-points): from 14 s (bands at 10 k-points) to 36 s (bands at 90 k-points) on 16 vCPUs, summing to 3.2 min.", "Our DFT code, HSE06+SOC single point with band energies, 3 runs (12 atoms, 3×3×3 k-mesh, light settings): from 82 s (bands at 9 k-points) to 91 s (bands at 12 k-points) on 32 vCPUs (AMD EPYC), summing to 4.3 min.", "BoltzTraP2, band interpolation and Boltzmann transport (12 atoms, 9 bands, 455 irreducible k-points): 4 s on 4 vCPUs (AMD EPYC).", "BoltzTraP2, band interpolation and search for valleys (12 atoms, 9 bands, 455 irreducible k-points): 2 s on 4 vCPUs (AMD EPYC)."]}}